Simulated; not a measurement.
{"formula": "La2MgRh4Ge3", "space_group": "P-4m2", "property": "orbital make-up of the electronic states", "method": {"name": "r²SCAN, with Löwdin's projections of the states", "program": "our DFT code", "known_error": "In our tests on 61 crystals, our DFT code and VASP agreed within 0.05 eV on a centre and 1 point on a share nine times in ten, but another choice of orbitals often changes a share by 10 to 60% of itself, and typically moves a centre by 0.1 eV, or by 0.3 for an early metal's d and 0.7 for a metal's p."}, "notes": ["Our DFT code projects the states on free atoms' orbitals, made orthogonal by Löwdin's method, and our own script averages over energy, so counts and shares are approximate.", "A shell's centre is the mean energy of the middle 80% of its filled states, over all its element's atoms, and its marks are the means around their 10% and 90% points. Its count includes its share of the bonds, so a formally empty shell has one too.", "Energies are from the Fermi level, and states are counted down to −12 eV, or −17 for La 5d, Ge 4s and Ge 4p. A shell may have gaps between its marks, so its centre is a mean and needn't be a level. Weight in a distant band can pull a mark far out, and the centre too.", "Densities of states are of both spins, and are converged to about 5%, except beside narrow peaks and in dips. Those at the Fermi level are averaged over about 0.1 eV, so beside a steep edge they take in its tail.", "The rest of the states lies in shells that aren't named, such as most elements' outer s, or in no orbital, as between the atoms. Most metals' empty p shells aren't projected on, so their neighbours' counts and shares take in part of that weight.", "The d shell of La is wide enough to take in part of the neighbours' states, so its weight in the filled states and at the Fermi level can be too high.", "The f shell of La is empty in the free atom, so its count is mixed in from other states, and its weight in the filled states and at the Fermi level depends much on the projection."], "structure": {"cell": {"a": 4.207, "c": 10.647}, "sites": [["La", "2g", 0, 0.5, 0.2521], ["Mg", "1a", 0, 0, 0], ["Rh", "1c", 0.5, 0.5, 0.5], ["Rh", "1d", 0, 0, 0.5], ["Rh", "2g", 0, 0.5, 0.8581], ["Ge", "1b", 0.5, 0.5, 0], ["Ge", "2g", 0, 0.5, 0.6234]], "relaxed_in": "r²SCAN", "starting_structure": "a calculated one from the Alexandria database"}, "values": {"filled_shells": {"La 5d": {"electrons_per_atom": 2.1, "centre_eV": -2.66, "lower_mark_eV": -7.1, "upper_mark_eV": -0.3}, "La 4f": {"electrons_per_atom": 0.2, "centre_eV": -1.94, "lower_mark_eV": -4.4, "upper_mark_eV": -0.3}, "Rh 4d": {"electrons_per_atom": 8.4, "centre_eV": -2.69, "lower_mark_eV": -4.4, "upper_mark_eV": -1.4}, "Ge 4s": {"electrons_per_atom": 1.4, "centre_eV": -9.21, "lower_mark_eV": -9.9, "upper_mark_eV": -4.9}, "Ge 4p": {"electrons_per_atom": 2.8, "centre_eV": -3.42, "lower_mark_eV": -5.1, "upper_mark_eV": -0.7}}, "states_at_the_fermi_level_per_eV_per_atom": 0.68, "mean_states_per_eV_per_atom_in_ranges_from_the_fermi_level": {"−1.5 to 0 eV": 0.51, "−0.3 to 0 eV": 0.52, "0 to 0.3 eV": 0.65, "0 to 1.5 eV": 0.58}, "shares_at_the_fermi_level_percent": {"Rh 4d": 31, "La 5d": 27, "Ge 4p": 26, "La 4f": 3, "Ge 4s": 2, "the rest": 10}, "states_at_the_fermi_level_per_eV_per_atom_of_its_element": {"La 5d": 0.92, "La 4f": 0.11, "Rh 4d": 0.53, "Ge 4s": 0.056, "Ge 4p": 0.59}}, "ground_state": {"method": "r²SCAN", "program": "our DFT code", "energy_above_hull_meV_per_atom": 2, "magnetic_order": "none"}, "notes_on_the_results": {"notes": ["Within 1.5 eV of the Fermi level the density of states, per eV and atom and averaged over about 0.1 eV, is highest (0.81) at +0.85 eV. It stays above half of that from −0.88 to +1.28 eV. Within 1.5 eV of the Fermi level it is lowest (0.34) at the upper end of that range."]}, "run_times": {"this_property": ["Our DFT code, r²SCAN single point with density of states (10 atoms, 324 k-points, 1,792-point k-mesh for the density of states): 37 s on 16 vCPUs (AMD EPYC)."]}}